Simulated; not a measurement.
{"formula": "Sc2HfFe", "space_group": "Cmcm", "property": "electric field gradients and quadrupole couplings", "method": {"name": "r²SCAN", "program": "dft", "known_error": "In our tests on 74 crystals, none a known magnet or with a U, 83 quadrupole couplings lay typically 10% from the measured ones, but small ones can be far off, and in four salts with nearly degenerate d orbitals Fe's Mössbauer splittings were mostly 1.6 to 3 times too large."}, "notes": ["The gradients are for atoms at rest. Vzz is the tensor's principal value of largest size. A coupling is the size of eQVzz/h, for the isotope's tabulated quadrupole moment Q (Stone, IAEA, INDC(NDS)-0833, 2021).", "Spin–orbit coupling is left out, which can move the gradients at and beside Hf. In our tests it moved some heavy elements' by next to nothing, and Bi's in Bi₂Se₃ by over half.", "The gradients are those of the magnetic state, whose order, uneven filling of the orbitals or slight distortion can give a site a gradient or an asymmetry that the structure's symmetry forbids. Where it makes a site's atoms differ, the largest is given. An NQR line leaves out the hyperfine field of that order, which would split it.", "The remaining notes are on the crystal's structure and ground state.", "r²SCAN puts the magnetic metals Cr, Fe and Co too low in energy beside many of their compounds, so one that has been made can seem unstable, most of all where that element is among its competing phases.", "r²SCAN can give a metal moments that are too large, or that the real one lacks, and can choose the wrong order."], "caution": "Some of these results are doubtful; see the notes after them.", "values": {"sites": {"Sc": {"Vzz_1e21_V_per_m2": -1.04, "asymmetry": 0.35, "Vzz_axis": "at 50° to its shortest bond (to Fe)", "isotope": "45Sc", "quadrupole_coupling_size_MHz": 5.55, "highest_NQR_line_MHz": 1.17}, "Hf": {"Vzz_1e21_V_per_m2": -16.8, "asymmetry": 0.66, "isotope": "177Hf", "quadrupole_coupling_size_MHz": 1365, "highest_NQR_line_MHz": 279}, "Fe": {"Vzz_1e21_V_per_m2": 1.17, "asymmetry": 0.1}}}, "structure": {"cell": {"a": 3.407, "b": 11.068, "c": 8.517}, "sites": [["Sc", "8f", 0, 0.1377, 0.0628], ["Hf", "4c", 0, 0.4337, 0.25], ["Fe", "4c", 0, 0.7615, 0.25]], "relaxed_in": "r²SCAN", "starting_structure": "a calculated one from the Alexandria database"}, "ground_state": {"method": "r²SCAN", "program": "dft", "energy_above_hull_meV_per_atom": 128, "magnetic_order": "antiferromagnetic"}, "notes_on_the_results": {"notes": ["At Hf and Fe, a coarser mesh of k-points may change the gradient by up to a quarter, or by 0.04 × 10²¹ V/m² where it is small."]}, "run_times": {"this_property": ["r²SCAN single point with electric field gradients, 2 runs (8 atoms, spin-polarised): 2.2 min (2,430 k-points) and 2.5 min (1,176 k-points) on 16 vCPUs."]}}